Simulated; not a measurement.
{"material": "amorphous SiO₂/largely crystalline HfO₂ with an oxide layer of 50% Mo and 50% Y", "family": "dipole layers between amorphous silica and largely crystalline hafnia", "design": {"dopant": "Y", "codopant": "Mo", "share": 50}, "added_cations_1e14_per_cm2": {"Mo": 3.63, "Y": 3.63}, "method": "Learned potentials made this structure. NEP89 quenched the two films, and PET-MAD relaxed them, and then, with every mass set to 25 u, melted the middle of the stack at 5000 K, held it at 3200 K for 4.5 ps, cooled it to 1400 K in 9 ps and then to 100 K, and relaxed it. r²SCAN at 500 eV (PAW, Γ point, dipole correction) then relaxed it for up to 12 steps, towards 0.12 eV/Å. Atoms tagged 0 stayed where the potentials put them, and those tagged 2 moved as one body. The undoped stacks' and crystalline oxides' values were calculated beforehand in the DFT code, with the same PAW files. A threshold shift is the vacuum step of a blank, which is the same stack with a layer of HfO₂, less this stack's.", "check_against_measurements": "This method missed its check: for six elements, differences between mean shifts were 0.32 V off, where 0.25 was allowed and predicting no change gives 0.44. That supports a large change's direction, and not its size. The other quantities are unchecked. No measured shift was compared for Mo. Measured with Y alone, in other stacks: −0.14 V for 0.1 nm of its oxide, and −0.22 V for 0.7 nm (Zheng et al., IEEE Transactions on Electron Devices, 2022).", "limits": "There is no silicon channel, gate metal or fixed charge, and the layer was put at the interface by hand. The potentials have no explicit long-range electrostatics. PET-MAD's energies favour large dipoles more than r²SCAN's do, so it probably exaggerates differences between layers. The slab's free faces can set its gap. The melt's height is fixed by an assumed volume for each oxide, which the added thickness mostly repeats.", "note": "This is one small glass. Its step scatters from glass to glass by 0.6 to 1.2 V, depending on the layer, so only the mean of many is a prediction. A state's shares are as the DFT code divides it among the atoms, and another division would give other shares.", "zero_of_the_shifts": "The blank only adds HfO₂ to HfO₂, which should shift nothing, yet its vacuum step lies 0.26 ± 0.05 V from that of the stack with no layer, for an unknown cause. So the zero of these shifts is unsure by about that much, and those from the blank were mostly more negative than the measured ones. This layer's mean shift is negative from the blank and positive from the stack with no layer, so the calculation doesn't show which way it moves a threshold.", "threshold_shift_of_all_cells_V": {"mean": -0.226, "standard_error": 0.074, "cells": 128, "mean_from_the_stack_with_no_layer": 0.039}, "r2SCAN": {"vacuum_step_hafnia_less_silica_eV": -1.409, "slab_gap_eV": 2.658, "highest_filled_state_shares": {"Si": 0.0, "O": 0.95, "Hf": 0.05, "Mo": 0.0, "Y": 0.0}, "lowest_empty_state_shares": {"Si": 0.01, "O": 0.4, "Hf": 0.01, "Mo": 0.56, "Y": 0.02}, "threshold_shift_V": -0.523, "largest_force_left_eV_per_angstrom": 0.113, "dopants": {"Mo": {"effective_coordination_number": 4.29, "oxygen_bond_angstrom": 1.826, "share_of_its_oxygens_on_Si": 0.06, "share_of_its_oxygens_on_Hf": 0.35}, "Y": {"effective_coordination_number": 5.48, "oxygen_bond_angstrom": 2.273, "share_of_its_oxygens_on_Si": 0.05, "share_of_its_oxygens_on_Hf": 0.55}}, "Si_O_Si_bridges": 47, "oxygens_on_one_Si": 2, "O_O_bonds": 0}, "structure_from_the_learned_potentials": {"cell_angstrom": [10.5, 10.5, 30.0], "elements": "Si O O O O Si Si O O O Si O Si O O Si Si O Si Si O O O O O O O Si O O Si O O O O O O O Si O Si Si O O Si O Si O O O O Si O O O O Si O O O Si O O Si O O Si O O Si Si Si O Hf Hf O O O O O O O O Hf O Hf O O O O O Hf O Hf O Hf O O O O O Hf Hf O O Hf Hf O O O O O Hf Hf O O O O Hf Hf O O O O Hf Hf O O O O Hf Hf O O Hf Hf O Hf Hf O O O Hf O O O O O O O O O Mo Y O O O Mo Y Mo O O Y Y O O O O O Mo", "tags": "00000101101101110010101010110010110000110110010101101101111000011010010022122212111111222121212112212111221211122211112212211211122222211221221111111111111111111111111111", "positions_angstrom": [[2.89, 8.423, 5.757], [7.888, 6.806, 6.105], [8.286, 2.009, 7.083], [9.665, 8.575, 5.609], [4.387, 8.602, 5.182], [9.372, 1.357, 12.546], [6.776, 9.222, 8.638], [4.122, 3.323, 9.823], [10.27, 4.698, 12.566], [8.072, 8.752, 7.775], [0.192, 9.442, 12.026], [0.157, 5.871, 10.248], [1.938, 3.24, 6.824], [7.339, 10.456, 9.555], [5.018, 4.669, 16.404], [9.089, 5.819, 9.851], [1.843, 8.073, 8.298], [3.144, 2.26, 6.344], [8.187, 7.536, 11.934], [1.388, 6.0, 6.299], [6.242, 2.117, 10.506], [4.971, 0.527, 5.592], [1.658, 8.844, 12.311], [1.742, 9.541, 5.4], [8.427, 4.616, 10.71], [8.966, 5.626, 8.293], [8.362, 7.181, 10.348], [8.59, 4.711, 12.34], [0.643, 9.047, 7.757], [0.4, 2.81, 6.52], [0.387, 1.116, 10.082], [2.182, 4.626, 6.061], [4.105, 7.995, 11.646], [7.486, 3.752, 12.972], [7.006, 9.18, 5.347], [5.868, 2.868, 6.036], [1.496, 6.551, 7.83], [10.315, 5.756, 6.001], [2.512, 7.78, 11.432], [5.939, 8.299, 9.705], [8.16, 8.385, 6.18], [6.784, 0.666, 10.92], [7.899, 0.812, 12.093], [10.125, 0.452, 6.129], [8.85, 5.644, 6.67], [1.962, 1.565, 10.109], [0.329, 9.528, 6.219], [2.181, 8.071, 9.862], [4.987, 1.571, 8.095], [10.044, 1.993, 11.193], [2.011, 6.326, 11.959], [9.874, 1.693, 7.101], [0.195, 10.065, 10.518], [5.508, 10.287, 11.432], [2.157, 7.042, 5.322], [6.742, 8.193, 12.191], [5.518, 8.662, 11.238], [1.858, 3.961, 11.035], [9.494, 8.404, 12.288], [5.635, 9.435, 7.512], [4.702, 1.822, 6.503], [6.578, 3.609, 8.398], [3.113, 8.473, 7.374], [0.93, 5.192, 11.503], [10.353, 0.158, 13.028], [1.97, 3.516, 8.409], [2.515, 3.087, 9.86], [10.328, 1.296, 8.586], [8.047, 4.34, 6.206], [5.482, 2.684, 9.204], [7.188, 3.207, 6.928], [5.518, 9.542, 5.898], [3.58, 2.132, 22.991], [0.079, 0.662, 24.384], [1.966, 7.534, 19.48], [7.075, 2.132, 22.995], [5.324, 4.619, 24.76], [5.33, 7.06, 24.811], [5.354, 8.777, 21.178], [5.331, 9.869, 24.757], [10.344, 3.593, 16.079], [8.879, 6.438, 17.327], [8.714, 8.77, 20.886], [3.573, 10.197, 20.729], [6.379, 9.34, 18.896], [0.18, 4.899, 20.654], [0.076, 4.66, 22.804], [0.074, 7.383, 22.998], [0.084, 9.911, 22.799], [8.834, 0.794, 20.91], [1.832, 9.866, 24.755], [5.258, 2.304, 19.556], [3.577, 4.66, 22.805], [3.64, 4.941, 20.663], [0.077, 2.134, 22.997], [7.143, 5.092, 20.721], [1.862, 8.751, 21.173], [3.578, 7.381, 23.001], [8.825, 4.619, 24.759], [0.36, 6.229, 18.918], [7.082, 7.379, 22.992], [1.821, 2.2, 19.468], [9.1, 7.461, 19.147], [7.1, 6.669, 19.226], [1.832, 1.808, 24.807], [3.58, 0.662, 24.382], [5.27, 7.645, 19.448], [8.823, 7.064, 24.818], [5.35, 6.094, 20.922], [7.025, 3.936, 19.058], [8.81, 3.558, 21.115], [3.584, 9.906, 22.8], [7.078, 5.913, 24.388], [8.826, 3.249, 23.286], [5.333, 3.572, 21.139], [3.629, 3.627, 19.08], [7.052, 1.292, 19.218], [0.109, 3.561, 19.157], [7.076, 0.664, 24.386], [8.827, 8.499, 23.283], [5.334, 0.836, 21.017], [1.825, 4.616, 24.759], [8.831, 9.872, 24.751], [7.822, 9.126, 15.228], [8.952, 2.258, 19.5], [1.827, 8.497, 23.283], [0.278, 8.717, 19.192], [1.796, 0.768, 20.959], [2.252, 2.233, 17.277], [5.325, 1.812, 24.814], [5.326, 3.252, 23.286], [5.33, 8.497, 23.284], [1.821, 7.058, 24.813], [7.078, 9.909, 22.803], [0.073, 5.912, 24.389], [7.025, 10.192, 20.667], [1.873, 3.498, 21.1], [1.828, 3.25, 23.284], [3.574, 5.911, 24.391], [1.89, 6.055, 20.923], [8.825, 1.812, 24.813], [7.079, 4.657, 22.804], [0.069, 10.123, 20.656], [9.001, 6.068, 20.699], [8.749, 9.294, 17.709], [8.212, 6.215, 12.848], [7.836, 3.952, 15.79], [9.869, 0.464, 15.734], [9.383, 2.304, 13.867], [7.197, 1.508, 15.318], [2.577, 4.757, 16.63], [3.778, 6.761, 14.942], [3.655, 3.096, 16.674], [0.386, 5.865, 16.719], [3.593, 1.132, 19.284], [3.895, 2.656, 15.0], [2.244, 7.226, 17.166], [3.756, 6.366, 16.572], [6.193, 3.181, 14.551], [9.362, 9.258, 15.995], [5.138, 2.157, 17.354], [10.483, 7.921, 15.639], [6.932, 0.318, 17.225], [6.975, 5.394, 17.345], [5.306, 7.123, 17.245], [8.657, 1.892, 17.427], [3.552, 8.848, 19.216], [3.662, 6.3, 19.091], [0.11, 1.063, 19.164], [9.047, 2.468, 15.726]]}, "structure_after_r2SCAN": {"cell_angstrom": [10.5, 10.5, 30.0], "elements": "Si O O O O Si Si O O O Si O Si O O Si Si O Si Si O O O O O O O Si O O Si O O O O O O O Si O Si Si O O Si O Si O O O O Si O O O O Si O O O Si O O Si O O Si O O Si Si Si O Hf Hf O O O O O O O O Hf O Hf O O O O O Hf O Hf O Hf O O O O O Hf Hf O O Hf Hf O O O O O Hf Hf O O O O Hf Hf O O O O Hf Hf O O O O Hf Hf O O Hf Hf O Hf Hf O O O Hf O O O O O O O O O Mo Y O O O Mo Y Mo O O Y Y O O O O O Mo", "tags": "00000101101101110010101010110010110000110110010101101101111000011010010022122212111111222121212112212111221211122211112212211211122222211221221111111111111111111111111111", "positions_angstrom": [[2.89, 8.423, 5.757], [7.888, 6.806, 6.105], [8.286, 2.009, 7.083], [9.665, 8.575, 5.609], [4.387, 8.602, 5.182], [9.515, 1.356, 12.543], [6.776, 9.222, 8.638], [4.16, 3.318, 9.812], [10.439, 4.746, 12.55], [8.072, 8.752, 7.775], [0.268, 9.39, 11.979], [0.25, 5.884, 10.209], [1.938, 3.24, 6.824], [7.367, 10.454, 9.553], [5.801, 4.662, 16.504], [9.171, 5.795, 9.843], [1.843, 8.073, 8.298], [3.144, 2.26, 6.344], [8.273, 7.474, 11.94], [1.388, 6.0, 6.299], [6.284, 2.103, 10.5], [4.971, 0.527, 5.592], [1.751, 8.848, 12.289], [1.742, 9.541, 5.4], [8.576, 4.569, 10.715], [8.966, 5.626, 8.293], [8.4, 7.124, 10.354], [8.783, 4.677, 12.338], [0.643, 9.047, 7.757], [0.4, 2.81, 6.52], [0.452, 1.086, 10.047], [2.182, 4.626, 6.061], [4.194, 8.009, 11.65], [7.821, 3.614, 13.011], [7.006, 9.18, 5.347], [5.868, 2.868, 6.036], [1.496, 6.551, 7.83], [10.315, 5.756, 6.001], [2.61, 7.796, 11.406], [5.991, 8.293, 9.726], [8.16, 8.385, 6.18], [6.875, 0.679, 10.936], [8.009, 0.861, 12.095], [10.125, 0.452, 6.129], [8.85, 5.644, 6.67], [2.028, 1.532, 10.057], [0.329, 9.528, 6.219], [2.243, 8.079, 9.847], [4.987, 1.571, 8.095], [10.164, 1.967, 11.177], [2.138, 6.331, 11.919], [9.874, 1.693, 7.101], [0.263, 10.032, 10.481], [5.633, 10.272, 11.485], [2.157, 7.042, 5.322], [6.843, 8.157, 12.213], [5.621, 8.655, 11.269], [1.94, 3.95, 11.011], [9.623, 8.298, 12.236], [5.635, 9.435, 7.512], [4.702, 1.822, 6.503], [6.578, 3.609, 8.398], [3.113, 8.473, 7.374], [1.054, 5.213, 11.45], [10.395, 0.07, 12.998], [1.97, 3.516, 8.409], [2.562, 3.064, 9.833], [10.328, 1.296, 8.586], [8.047, 4.34, 6.206], [5.513, 2.666, 9.205], [7.188, 3.207, 6.928], [5.518, 9.542, 5.898], [4.454, 2.102, 22.985], [0.953, 0.632, 24.378], [2.825, 7.498, 19.464], [7.949, 2.102, 22.99], [6.198, 4.589, 24.755], [6.204, 7.03, 24.806], [6.224, 8.749, 21.17], [6.205, 9.839, 24.751], [11.084, 3.672, 15.947], [9.717, 6.464, 17.324], [9.58, 8.736, 20.891], [4.432, 10.156, 20.734], [7.286, 9.268, 18.892], [1.046, 4.87, 20.65], [0.95, 4.63, 22.798], [0.948, 7.353, 22.993], [0.958, 9.881, 22.794], [9.68, 0.766, 20.913], [2.706, 9.836, 24.749], [6.12, 2.262, 19.544], [4.451, 4.63, 22.799], [4.502, 4.907, 20.658], [0.951, 2.104, 22.992], [8.004, 5.05, 20.715], [2.739, 8.718, 21.162], [4.452, 7.351, 22.995], [9.699, 4.589, 24.754], [1.213, 6.187, 18.903], [7.956, 7.349, 22.987], [2.652, 2.146, 19.509], [9.96, 7.424, 19.161], [7.963, 6.626, 19.246], [2.706, 1.778, 24.801], [4.454, 0.632, 24.376], [6.136, 7.61, 19.458], [9.697, 7.034, 24.813], [6.203, 6.062, 20.922], [7.88, 3.909, 19.04], [9.661, 3.528, 21.105], [4.458, 9.876, 22.794], [7.952, 5.883, 24.382], [9.7, 3.219, 23.28], [6.196, 3.539, 21.118], [4.47, 3.592, 19.06], [7.905, 1.247, 19.204], [0.963, 3.517, 19.175], [7.95, 0.634, 24.381], [9.701, 8.469, 23.278], [6.203, 0.803, 21.006], [2.699, 4.586, 24.754], [9.705, 9.842, 24.746], [8.607, 9.258, 15.341], [9.799, 2.224, 19.493], [2.701, 8.467, 23.278], [1.136, 8.673, 19.212], [2.644, 0.728, 20.983], [2.992, 2.159, 17.359], [6.199, 1.782, 24.808], [6.2, 3.222, 23.28], [6.204, 8.467, 23.279], [2.695, 7.028, 24.807], [7.952, 9.879, 22.797], [0.947, 5.882, 24.383], [7.891, 10.161, 20.663], [2.749, 3.478, 21.102], [2.702, 3.22, 23.278], [4.448, 5.881, 24.385], [2.755, 6.027, 20.909], [9.699, 1.782, 24.807], [7.953, 4.627, 22.799], [0.917, 10.085, 20.661], [9.872, 6.036, 20.7], [9.696, 9.377, 17.719], [8.301, 6.152, 12.856], [8.556, 3.961, 15.799], [10.73, 0.54, 15.68], [9.844, 2.325, 13.822], [7.958, 1.493, 15.402], [3.348, 4.757, 16.727], [4.578, 6.692, 14.982], [4.364, 3.096, 16.812], [1.204, 5.904, 16.675], [4.439, 1.1, 19.311], [4.538, 2.704, 15.122], [3.085, 7.241, 17.186], [4.592, 6.342, 16.623], [6.787, 3.123, 14.78], [10.216, 9.347, 15.993], [5.924, 2.144, 17.351], [11.296, 7.983, 15.604], [7.759, 0.267, 17.21], [7.808, 5.405, 17.345], [6.144, 7.131, 17.249], [9.504, 1.921, 17.413], [4.422, 8.811, 19.214], [4.529, 6.251, 19.07], [0.953, 1.015, 19.178], [9.788, 2.509, 15.701]]}, "run_times": ["melt and quench of 2 cells with the learned potential PET-MAD, 64 runs (170 atoms): 2,051 to 5,493 s each on 4 vCPUs (AMD EPYC, Intel Xeon).", "r²SCAN relaxation, 128 runs (170 atoms): 131 to 1,350 s each on 16 vCPUs (AMD EPYC, Intel Xeon).", "HSE06 single point, 4 runs (170 atoms): 487 to 845 s each on 16 vCPUs (AMD EPYC, Intel Xeon)."]}